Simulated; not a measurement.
{"title": "Selective deposition: binding and first reactions of H₂ [hydrogen] on Si(100)-(2×1), with one H on each dimer atom", "notation": "A star marks what is bound to the surface.", "series": [{"series": "Selective deposition: H₂ [hydrogen] on each surface", "what_changes": "the surface"}, {"series": "Selective deposition: each co-reactant on Si(100)-(2×1), with one H on each dimer atom", "what_changes": "the co-reactant"}], "method": {"slab": "The slab was cut from the bulk crystal, with 7 atomic layers and an H-capped back. The lowest 2 layers and their H are held. For this record DFT relaxed all but the 32 held atoms of the slab's 80 (Si₅₆H₂₄), in a periodic cell of 10.87 by 10.87 Å at 90° (1.18 nm²) that is 25 Å high.", "dft": "Plane-wave PAW DFT, with a cutoff of 510 eV (around which the plane waves fade out), a 2×2 mesh of k-points shifted from Γ by 0.5 and 0.5 of a step, Gaussian smearing of 0.01 eV and a dipole correction. Each gas is one molecule in a box, at the same cutoff. Structures were converged on r²SCAN+rVV10's own forces, to 0.03 eV/Å unless a doubt says otherwise, by our optimiser, in which a learned potential only chooses the next point. Each energy is then a single point with a search for lower electronic states, magnetic ones included. The values in HSE06-D3(BJ), optB88-vdW, rev-vdW-DF2 and ωB97M-V are such single points on r²SCAN+rVV10's structures, and not those methods' own minima or saddles.", "search_for_poses": "Poses of the whole molecule were proposed by the learned potential PET-MAD-S 1.6.0 and another learned potential, from 208 starts and by brief heating. DFT relaxed 7 of the lowest. The bound state is the lowest that stayed whole, of those and of the reactions' own starts, and a lower one may exist.", "search_for_reactions": "The sorts of reaction were chosen by rule, from the molecule's groups and the face's sites. Each was searched with the potential PET-MAD (PET-MAD-S 1.6, learned from r²SCAN without spin), with D3(BJ) added, from many docked starts at a few sites of each kind and from the lowest poses, by climbing from half-made bonds and by driving them. A second search with a learned potential proposed further paths. DFT followed the likeliest paths of the likeliest sorts, going by their tops and by how firmly their products are held. A product is its own path's, and a lower one may lie at another site. A saddle has a negative curvature in DFT, and was followed down on both sides. No barrier was searched for between the gas, the bound state and a path's own start. A lower path, or another reaction altogether, may exist.", "warnings": "The optimiser's points go through the program's interface for dynamics, which can warn of a trajectory's energy whenever the search jumps to an unrelated structure. A real change of electronic state at a given structure shows against its single point, and is then listed as a doubt.", "states": "All of these are r²SCAN+rVV10's, unless a key names another method. An atom's number is its place in the cell, and a bonded neighbour is any atom within about 1.3 times the sum of the covalent radii, which at a saddle can be a mere contact. Energies count from the surface before the step, with any arriving gas far away. An imaginary wavenumber is from DFT's curvature along a direction that the optimiser's model gave, so its size is a lower limit. Bader's charges are left out where their basins were doubtful, and on a slab with covalent bonds between like atoms, where their signs can mislead. Löwdin's are on another scale, and are too positive by the electrons that their orbitals miss, as their mean shows. A slab's gap and edges are those of the whole thin slab at its k-points, surface states and underside included, so they aren't the material's own. Those points omit Γ, so they can overstate even the slab's gap, and serve only to compare states. Where a molecule has no bound empty level, its LUMO is a state of its box. The dipole is the whole cell's, and is positive where its positive end is on top. Lists of vibrations hold the other atoms still, and so can give a smaller imaginary one. Positions are those of the molecule and the atoms that hold it, with the vacuum along +z."}, "known_errors": ["This method's transition states missed our check against measurements: r²SCAN+rVV10 put 18 of 19, mostly of small molecules on silicon and metals, lower against the gas than experiments do, and was off by 0.38 eV on average (76% of their mean size, or 3.7 decades in a rate at 250 °C), and rev-vdW-DF2 by 0.30 eV (59%). A second check judged r²SCAN+rVV10's mean errors by pass marks that we fixed beforehand. Its measurements are mostly of small molecules, and its desorptions mostly of weakly bound ones, near 200 K. The 55 free-energy barriers to desorption from metals were 22% off, mostly too high, which passes, but is no better than guessing one value for all (rev-vdW-DF2 was 30% off, mostly too low, and misses). Without Au and Ag r²SCAN+rVV10's error is 32%, which would miss. The 31 on bare oxides and graphite were 18% off, which passes (rev-vdW-DF2 was 29% off, and misses). The 20 prefactors of desorption were 1.5 decades off, mostly too high, which only just passes, but is no better than guessing one value for all. The 16 free-energy barriers to a first reaction on metals were 26% off, mostly too low, which misses (rev-vdW-DF2 was 26% off, mostly too low, and misses). The 14 free-energy barriers to a layer's decomposition on metals were 51% off, mostly too high, which misses, and is no better than guessing one value for all (rev-vdW-DF2 was 50% off, and misses). The worst was four times too high, in a perfect layer that left its fragments no free site, and 3 more layers gave no value. The 10 chances that a precursor reacts at a collision were 4.2 decades off, too high in 8, which misses, and is no better than guessing one value for all (rev-vdW-DF2 was 4.0 decades off, too high in 8, and misses). About half of those references are our estimates from the dose that saturates a face, whereas the calculation is for its best site. The 12 chances that H₂ or CH₄ reacts at a collision with a metal were 1.6 decades off, too high in 12, which passes (rev-vdW-DF2 was 1.0 decades off, too high in 10, and passes). The 43 full layers' densities were 27% off, which misses. On metals the outcome was right for 42 of 43 molecules that react on heating, and 18 of 27 that leave whole, which misses. Another 5 of its slowest cases hadn't ended. No rate was checked for a precursor of Mo, Ru or Hf, on a native oxide, or for any precursor on a layer.", "In r²SCAN+rVV10, 39 bound states moved by 0.02 eV on average (1% of the binding), and by 0.2 eV at most. The tops of 34 fastest reactions moved by 0.11 eV (11% of the barrier): four were lower by 0.1 to 0.5 eV, and three were higher, the worst by 0.8 and 1.2 eV. Once a slower reaction's top fell by 0.5 eV, which made it the fastest. Both searches share their potentials and their rules for sites, so they can miss the same path.", "Outside the rates, energies are electronic ones, extrapolated to no smearing, with no zero-point, thermal or entropy terms and no spin–orbit coupling. They hold for this slab and coverage, and the slab's size wasn't varied for this case.", "The face is one ideal slab, without steps, defects or impurities other than any that its description names, and it carries one such molecule in each cell.", "These are calculated steps on ideal slabs, and no forecast of whether or where a film grows, even where the methods agree. A rule that we built on such steps called 22 of 50 published cases of selective deposition rightly (44%), where always saying “no selectivity” gets 25.", "Our H-terminated Si(100) is taken to keep all its H, but a dimer's loss of H₂ costs only 2.2 eV on average in r²SCAN+rVV10. So a hot face has some bare dimers, whose reactions are left out, and can outweigh those that are given."], "doubts": ["This is the flat monohydride, whereas a wafer that was last cleaned in HF is rougher and richer in H."], "binding": {"value": {"quantity": "adsorption energy, which is negative where it binds. With its sign turned it's the barrier to desorption, if none lies in the way of adsorption", "eV": {"r²SCAN+rVV10": -0.04, "HSE06-D3(BJ)": -0.08, "optB88-vdW": -0.07, "rev-vdW-DF2": -0.05, "ωB97M-V": -0.08}, "agreement": "The slab's 5 methods with dispersion agree on the sign, and span 0.04 eV, about a value near zero."}, "relaxed_poses_above_the_lowest_in_r²SCAN+rVV10_eV": "0.00, 0.00, 0.01, 0.01, 0.03, 0.03, 0.04. These are the relaxations' own energies, before any search for a lower magnetic state.", "held_by": "no bond or hydrogen bond, going by distances", "shortest_distances_Å": {"its H to the face's H": 2.64}, "states": {"the surface alone": {"bonded_neighbours_Å": {"H74": "Si50 1.49", "H78": "Si54 1.49"}, "loewdin_charges_e": {"H74": -0.04, "H78": -0.04, "mean of all atoms": 0.04}, "gap_eV": {"r²SCAN+rVV10": 1.69, "HSE06-D3(BJ)": 2.12}, "band_edges_from_the_vacuum_eV": {"r²SCAN+rVV10": {"highest_filled": -5.24, "lowest_empty": -3.56}, "HSE06-D3(BJ)": {"highest_filled": -5.49, "lowest_empty": -3.37}}, "dipole_e_Å": 0.04}, "the free molecule": {"bonded_neighbours_Å": {"H81": "H82 0.74", "H82": "H81 0.74"}, "loewdin_charges_e": {"H81": 0.04, "H82": 0.04, "mean of all atoms": 0.04}, "homo_lumo_gap_eV": {"r²SCAN+rVV10": 10.91, "HSE06-D3(BJ)": 11.49}}, "the bound molecule": {"bonded_neighbours_Å": {"H74": "Si50 1.49", "H78": "Si54 1.49", "H81": "H82 0.74", "H82": "H81 0.74"}, "loewdin_charges_e": {"H74": -0.05, "H78": -0.05, "H81": 0.03, "H82": 0.03, "mean of all atoms": 0.04}, "gap_eV": {"r²SCAN+rVV10": 1.69, "HSE06-D3(BJ)": 2.12}, "dipole_e_Å": 0.04}}, "vibrations": {"method": "r²SCAN+rVV10, harmonic, with imaginary wavenumbers written as negative", "moving_atoms": "H2", "zero_point_energy_less_the_reactants_eV": 0.03, "wavenumbers_per_cm": [4393, 199, 151, 136, 93, -133]}, "positions_Å": "Si50 5.95 7.64 14.94; Si54 -0.51 8.66 14.94; H74 5.59 8.02 16.34; H78 -0.15 8.29 16.34; H81 2.45 8.40 16.79; H82 2.99 7.90 16.80"}, "reactions": [{"sort": "scission of its H–H bond", "equation": "H₂ → H* + H*, opening one of the face's Si–Si bonds", "reacting_bonds": {"where_the_path's_search_began": "with the molecule's H brought to a SiH bonded to three Si, and its H to a SiH bonded to three Si, across the bond between those", "bonds_to_form": ["H81–Si49", "H82–Si52"], "bonds_to_break": ["H82–H81", "Si49–Si52"]}, "outcome": "One saddle was found on the path.", "values": [{"quantity": "barrier, from the bound molecule to the highest saddle", "eV": {"r²SCAN+rVV10": 2.54, "HSE06-D3(BJ)": 2.5, "optB88-vdW": 2.51, "rev-vdW-DF2": 2.47, "ωB97M-V": 2.72}, "agreement": "The slab's 5 methods with dispersion span 0.25 eV, or 10% of r²SCAN+rVV10's value."}, {"quantity": "energy of the highest saddle, from the reactants apart", "eV": {"r²SCAN+rVV10": 2.5, "HSE06-D3(BJ)": 2.42, "optB88-vdW": 2.44, "rev-vdW-DF2": 2.42, "ωB97M-V": 2.64}, "agreement": "The slab's 5 methods with dispersion agree on the sign, and span 0.22 eV, or 9% of r²SCAN+rVV10's value."}, {"quantity": "reaction energy with all the products on the surface, from the reactants apart", "eV": {"r²SCAN+rVV10": -0.21, "HSE06-D3(BJ)": -0.23, "optB88-vdW": -0.25, "rev-vdW-DF2": -0.17, "ωB97M-V": -0.33}, "agreement": "The slab's 5 methods with dispersion agree on the sign, and span 0.16 eV, or 76% of r²SCAN+rVV10's value."}], "states": [{"state": "the path's start", "is": "a minimum", "energy_eV": -0.03, "lengths_Å": {"H81–Si49": 3.56, "H82–Si52": 3.84, "H82–H81": 0.74, "Si49–Si52": 2.41}, "bonded_neighbours_Å": {"Si49": "H73 1.49, Si41 2.36, Si48 2.36, Si52 2.41", "Si52": "H76 1.49, Si44 2.36, Si43 2.36, Si49 2.41", "H81": "H82 0.74", "H82": "H81 0.74"}, "loewdin_charges_e": {"Si49": 0.15, "Si52": 0.15, "H81": 0.03, "H82": 0.04, "mean of all atoms": 0.04}, "gap_eV": {"r²SCAN+rVV10": 1.69, "HSE06-D3(BJ)": 2.12}, "dipole_e_Å": 0.05}, {"state": "the saddle", "is": "a saddle", "energy_eV": 2.5, "lengths_Å": {"H81–Si49": 2.25, "H82–Si52": 1.79, "H82–H81": 0.88, "Si49–Si52": 3.15}, "angles_deg": {"H82–H81–Si49": 180, "Si52–Si49–H81": 33, "H81–H82–Si52": 74, "Si49–Si52–H82": 73}, "imaginary_wavenumber_per_cm": 1003, "bonded_neighbours_Å": {"Si49": "H73 1.51, Si41 2.34, Si48 2.34", "Si52": "H76 1.51, H81 1.76, H82 1.79, Si44 2.33, Si43 2.33", "H81": "H82 0.88, Si52 1.76", "H82": "H81 0.88, Si52 1.79"}, "loewdin_charges_e": {"Si49": -0.14, "Si52": 0.43, "H81": 0.13, "H82": 0.06, "mean of all atoms": 0.04}, "gap_eV": {"r²SCAN+rVV10": 1.47, "HSE06-D3(BJ)": 1.87}, "dipole_e_Å": 0.15}, {"state": "the path's end", "is": "a minimum", "energy_eV": -0.21, "lengths_Å": {"H81–Si49": 1.49, "H82–Si52": 1.49, "H82–H81": 2.19, "Si49–Si52": 4.1}, "bonded_neighbours_Å": {"Si49": "H81 1.49, H73 1.49, Si41 2.35, Si48 2.35", "Si52": "H82 1.49, H76 1.49, Si43 2.35, Si44 2.35", "H81": "Si49 1.49", "H82": "Si52 1.49"}, "loewdin_charges_e": {"Si49": 0.27, "Si52": 0.27, "H81": -0.06, "H82": -0.06, "mean of all atoms": 0.04}, "gap_eV": {"r²SCAN+rVV10": 1.74, "HSE06-D3(BJ)": 2.17}, "dipole_e_Å": 0.04}], "vibrations_at_its_top": {"method": "r²SCAN+rVV10, harmonic, with imaginary wavenumbers written as negative", "moving_atoms": "H3Si", "zero_point_energy_less_the_reactants_eV": 0.07, "wavenumbers_per_cm": [2428, 2023, 1409, 950, 837, 659, 582, 369, 261, 159, 152, -994]}, "positions_Å": {"the saddle": "Si41 4.11 6.70 13.76; Si43 3.96 1.38 13.68; Si44 6.77 4.20 13.68; Si48 1.45 4.05 13.76; Si49 3.22 4.94 15.02; Si52 5.44 2.71 14.89; H73 2.62 5.54 16.27; H76 6.39 1.76 15.58; H81 4.59 3.57 16.17; H82 5.12 3.04 16.62", "the path's end": "Si41 4.12 6.76 13.73; Si43 4.03 1.40 13.73; Si44 6.76 4.12 13.73; Si48 1.40 4.03 13.73; Si49 2.62 5.54 15.06; Si52 5.52 2.64 15.06; H73 1.64 6.51 15.63; H76 6.48 1.67 15.66; H81 3.28 4.87 16.21; H82 4.83 3.32 16.19"}}], "rates": {"about": "Rates are by transition-state theory, from each named method's energies on r²SCAN+rVV10's structures, with a value for each temperature. The spread is the range of the methods' logarithms. rev-vdW-DF2 and optB88-vdW are close kin, so their agreement shows little. Gases are ideal, with their translation, rigid rotation, symmetry number and spin. Calculated vibrations are r²SCAN+rVV10's harmonic ones, of the whole molecule and of the surface's light atoms that it engages. A small imaginary one counts as real, and any under 50 cm⁻¹ is raised to that. Every site is taken to cover 0.2 nm², to match the calculated one, to ignore its neighbours and to trap each molecule that strikes it while it's empty. Desorption follows from that by detailed balance. “At once” marks a constant over kT/h, about 10¹³ s⁻¹, where this theory fails and no spread is given. A reaction's rate is how fast an unreacted site is converted for good, if that were its only reaction. A product can fall back until its by-product leaves, or until a further step uses it up, which is assumed to take a second. Only the time that a site spends unreacted is counted, so a rate can exceed that step's. The rate includes the wait for a molecule, so it can't exceed the collisions, and methods that all reach that limit may still differ on the barrier. Tunnelling, other conformers and a weakly bound molecule's free gliding are left out, so the spread isn't the whole error. These are single steps on an ideal face, and not rates of growth.", "celsius": [150, 250, 350, 450], "gas_pressure_Pa": 10, "log10_collisions_with_a_site_per_second": [5.3, 5.2, 5.2, 5.1], "the_whole_molecule": {"vibrations": "calculated", "entropy_of_adsorption_J_per_mol_K_at_250_C_and_1_bar": -65, "desorption": {"log10_prefactor_per_second_at_250_C": 12.4, "log10_rate_constant_per_second": {"r²SCAN+rVV10": ["at once", 12.9, 12.8, 12.7], "rev-vdW-DF2": [12.8, 12.8, 12.7, 12.6], "optB88-vdW": [12.6, 12.6, 12.6, 12.5], "HSE06-D3(BJ)": [12.5, 12.5, 12.4, 12.4], "ωB97M-V": [12.5, 12.5, 12.5, 12.4], "spread": [null, 0.4, 0.4, 0.3]}}, "log10_share_of_sites_taken_if_it_did_not_react": {"r²SCAN+rVV10": [-7.7, -7.7, -7.6, -7.5], "rev-vdW-DF2": [-7.6, -7.5, -7.5, -7.5], "optB88-vdW": [-7.4, -7.4, -7.4, -7.4], "HSE06-D3(BJ)": [-7.2, -7.3, -7.3, -7.3], "ωB97M-V": [-7.2, -7.3, -7.3, -7.3], "spread": [0.5, 0.4, 0.3, 0.2]}}, "reactions": [{"equation": "H₂ → H* + H*, opening one of the face's Si–Si bonds", "vibrations": "calculated", "over_its_transition_state_from_the_bound_molecule": {"log10_prefactor_per_second_at_250_C": 10.6, "arrhenius_activation_energy_eV_at_250_C": {"r²SCAN+rVV10": 2.5, "rev-vdW-DF2": 2.42, "optB88-vdW": 2.47, "HSE06-D3(BJ)": 2.45, "ωB97M-V": 2.68}, "log10_rate_constant_per_second": {"r²SCAN+rVV10": [-19.2, -13.5, -9.6, -6.8], "rev-vdW-DF2": [-18.2, -12.7, -9.0, -6.3], "optB88-vdW": [-18.8, -13.2, -9.3, -6.6], "HSE06-D3(BJ)": [-18.6, -13.0, -9.2, -6.5], "ωB97M-V": [-21.3, -15.2, -11.1, -8.1], "spread": [3.1, 2.5, 2.1, 1.8]}}, "log10_reverse_rate_constant_per_second": {"r²SCAN+rVV10": [-18.5, -12.5, -8.4, -5.4], "rev-vdW-DF2": [-17.0, -11.3, -7.4, -4.5], "optB88-vdW": [-18.4, -12.3, -8.2, -5.3], "HSE06-D3(BJ)": [-17.8, -11.9, -7.9, -4.9], "ωB97M-V": [-21.7, -15.1, -10.5, -7.3], "spread": [4.7, 3.8, 3.1, 2.8]}, "log10_chance_that_a_colliding_molecule_reacts_before_it_leaves": {"r²SCAN+rVV10": [-32.1, -26.3, -22.4, -19.5], "rev-vdW-DF2": [-31.1, -25.5, -21.7, -18.9], "optB88-vdW": [-31.4, -25.8, -21.9, -19.1], "HSE06-D3(BJ)": [-31.1, -25.5, -21.7, -18.9], "ωB97M-V": [-33.8, -27.7, -23.5, -20.5], "spread": [2.7, 2.2, 1.8, 1.6]}, "log10_rate_per_site_per_second": {"r²SCAN+rVV10": [-26.9, -21.1, -17.2, -14.4], "rev-vdW-DF2": [-25.8, -20.3, -16.5, -13.8], "optB88-vdW": [-26.2, -20.5, -16.7, -14.0], "HSE06-D3(BJ)": [-25.8, -20.3, -16.5, -13.8], "ωB97M-V": [-28.5, -22.5, -18.3, -15.3], "spread": [2.7, 2.2, 1.8, 1.5]}}]}, "run_times": ["placing of the adsorbate's starts, by geometry alone: 2 s on 4 vCPUs (AMD EPYC).", "relaxations with a learned potential, and not DFT, 2 runs (82 atoms): 1 to 10 s each on one shared H100.", "anneals by molecular dynamics, and relaxations with a learned potential, and not DFT, 2 runs (82 atoms): 28 to 58 s each on one shared H100.", "search for poses with the learned potential PET-MAD-S 1.6.0 and D3 (82 atoms): 320 s on 16 vCPUs (AMD EPYC).", "r²SCAN+rVV10 relaxation, with the learned potential PET-MAD choosing the steps, 10 runs (80 to 82 atoms): 21 to 38 s each on 16 vCPUs (AMD EPYC).", "r²SCAN+rVV10 single point, with a search for lower electronic states, 7 runs (80 to 82 atoms): 38 to 61 s each on 16 vCPUs (AMD EPYC, Intel Xeon).", "r²SCAN+rVV10 relaxation of a molecule in the DFT code, with the learned potential PET-MAD choosing the steps (2 atoms): 15 s on 8 vCPUs (AMD EPYC).", "r²SCAN+rVV10 single point of a molecule in the DFT code, with a search for lower electronic states (2 atoms): 15 s on 8 vCPUs (AMD EPYC).", "search for the step's paths with the learned potential PET-MAD and D3(BJ) (82 atoms): 1,527 s on 16 vCPUs (AMD EPYC).", "first guesses at the step's saddles with the learned potential PET-MAD and D3(BJ) (82 atoms): 140 s on 16 vCPUs (Intel Xeon).", "searches for saddles and their ends with a learned potential, and not DFT, 3 runs (82 atoms): 6 to 65 s each on one shared H100.", "turning groups about their bonds, with no energies: 2 s on 4 vCPUs (AMD EPYC).", "checks of the proposed structures with the learned potential PET-MAD and D3(BJ) (82 atoms): 29 s on 8 vCPUs (AMD EPYC).", "r²SCAN+rVV10 search for saddles and their ends in the DFT code, with the learned potential PET-MAD choosing the steps (82 atoms): 868 s on 16 vCPUs (AMD EPYC).", "rev-vdW-DF2 single point of a molecule in the DFT code, with a search for lower electronic states (2 atoms): 9 s on 8 vCPUs (AMD EPYC).", "optB88-vdW single point of a molecule in the DFT code, with a search for lower electronic states (2 atoms): 10 s on 8 vCPUs (AMD EPYC).", "HSE06-D3(BJ) single point of a molecule in the DFT code, with a search for lower electronic states (2 atoms): 16 s on 8 vCPUs (Intel Xeon).", "ωB97M-V single point of a molecule in the DFT code, with a search for lower electronic states (2 atoms): 22 s on 8 vCPUs (AMD EPYC).", "rev-vdW-DF2 single point, with a search for lower electronic states, 2 runs (80 to 82 atoms): 29 to 30 s each on 16 vCPUs (AMD EPYC).", "optB88-vdW single point, with a search for lower electronic states, 2 runs (80 to 82 atoms): 33 to 38 s each on 16 vCPUs (AMD EPYC).", "HSE06-D3(BJ) single point, with a search for lower electronic states, 2 runs (80 to 82 atoms): 14 to 16 s each on one H200.", "ωB97M-V single point, with a search for lower electronic states, 2 runs (80 to 82 atoms): 34 to 37 s each on one H200.", "rev-vdW-DF2 single points on 3 structures in the DFT code, with a search for lower electronic states (82 atoms): 97 s on 16 vCPUs (AMD EPYC).", "optB88-vdW single points on 3 structures in the DFT code, with a search for lower electronic states (82 atoms): 103 s on 16 vCPUs (AMD EPYC).", "HSE06-D3(BJ) single points on 3 structures in the DFT code, with a search for lower electronic states (82 atoms): 48 s on one H200.", "ωB97M-V single points on 3 structures in the DFT code, with a search for lower electronic states (82 atoms): 99 s on one H200.", "r²SCAN+rVV10 force constants by finite differences in the DFT code, 5 runs (80 to 82 atoms): 67 to 254 s each on 16 vCPUs (AMD EPYC, Intel Xeon).", "r²SCAN+rVV10 force constants by finite differences in the DFT code (2 atoms): 29 s on 8 vCPUs (AMD EPYC)."]}